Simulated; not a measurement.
{"formula": "LaCo4Ge2", "space_group": "P4_2/mnm", "property": "relaxed structure and formation energy", "method": {"name": "r²SCAN", "program": "dft", "known_error": "On magnetic metals in our tests, it missed measured formation enthalpies by 0.08 eV per atom and volumes by 2% on average. Its competing phases and elements may have used any of our builds. Put on one zero, their energies agreed within 0.13 meV per atom in nine of ten, but about one magnetic run in fifty ended in another state."}, "notes": ["A learned potential took the relaxation's first steps, and DFT finished it. No distortion of lower symmetry was looked for, except any that an order of spins or orbitals brings, so the crystal may be unstable against one.", "The hull is built from a list of measured and predicted phases of these elements, in the same method. Most of those were relaxed by a learned potential and then loosely by DFT, which in a few left the potential's cell as it was.", "In our tests the cohesive energies of 22 transition metals missed by 0.4 eV per atom on average, and a compound carries its elements' errors in proportion.", "The states at the Fermi level are averaged over about 0.1 eV.", "The formation energy is relative to double hcp La, ferromagnetic fcc Co (lower in r²SCAN than its usual form) and diamond Ge.", "Our list of phases has no other structure of this formula, so none was compared.", "r²SCAN puts the magnetic metals Cr, Fe and Co too low in energy beside many of their compounds, so one that has been made can seem unstable, most of all where that element is among its competing phases. In our tests, the formation energies of CoSb, Co₂P, Zr₂Co, HfCo₂, FeGe, FeSi and Cr₃Si lay about 0.1 to 0.2 eV per atom above measured ones, but those of Pt's alloys with Cr or Fe (CrPt₃, FePt, FePt₃ and Fe₃Pt) lay about as far below.", "r²SCAN can give a metal moments that are too large, or that the real one lacks, and can choose the wrong order."], "structure": {"cell": {"a": 7.655, "c": 3.669}, "sites": [["La", "2a", 0, 0, 0], ["Co", "8i", 0.1463, 0.5748, 0], ["Ge", "4f", 0.279, 0.279, 0]], "relaxed_in": "r²SCAN", "before_relaxation": {"source": "a guess, made by putting other elements into a known structure and scaling its cell", "space_group": "P4_2/mnm", "cell": {"a": 7.314, "c": 3.77}, "sites": [["La", "2a", 0, 0, 0], ["Co", "8i", 0.1467, 0.5826, 0], ["Ge", "4f", 0.2786, 0.2786, 0]]}}, "values": {"formation_energy_eV_per_atom": -0.204, "energy_above_hull_meV_per_atom": 180, "cohesive_energy_eV_per_atom": 4.57, "band_gap_eV": 0.0, "states_at_fermi_level_per_eV_per_atom": 0.61, "unenhanced_sommerfeld_coefficient_mJ_per_K2_per_mol_of_atoms": 1.44, "density_g_per_cm3": 8.03, "volume_Å3_per_atom": 15.36, "magnetic_order": "ferromagnetic", "kind_of_order_is_decided_in_this_method": true, "net_moment_μB_per_formula_unit": 6.0, "dimensions_of_bonding": 3, "is_polar": false, "nearest_neighbours_Å": {"Co–Ge": 2.48, "La–Ge": 3.02}, "neighbours": {"La": "6 Ge at 3.02 Å, 12 Co (8 at 3.32 and 4 at 3.44 Å) and 2 La at 3.67 Å", "Co": "3 Ge at 2.48 Å, 6 Co (1 at 2.52, 4 at 2.56 and 1 at 3.02 Å) and 3 La (2 at 3.32 and 1 at 3.44 Å)", "Ge": "6 Co at 2.48 Å and 3 La at 3.02 Å"}, "shortest_distances_of_other_pairs_Å": {"Ge–Ge": 3.67}, "lowest_mixture_of_other_formulas": [{"formula": "LaCo2Ge2", "space_group": "I4/mmm", "share_of_atoms": 0.714, "formation_energy_eV_per_atom": -0.537, "structure_is_from": "the Materials Project"}, {"formula": "Co", "share_of_atoms": 0.286}], "energy_above_that_mixture_meV_per_atom": 180}, "run_times": {"relaxation_and_ground_state": ["The learned potential PET-OMat, first guess at the structure, which DFT may not use (14 atoms): 13 s on 4 vCPUs (AMD EPYC).", "r²SCAN single point, 16 runs (14 atoms): from 17 s to 1.9 min (both of those: 160 k-points, spin-polarised, light settings) on 4 vCPUs, summing to 12 min.", "r²SCAN single point, 20 runs (spin-polarised): from 12 s (28 atoms, 96 k-points, light settings) to 93 s (14 atoms, 440 k-points) on 16 vCPUs, summing to 9.6 min.", "r²SCAN relaxation, 10 runs (spin-polarised): from 20 s (28 atoms, 96 k-points, 3 steps) to 1.7 min (28 atoms, 90 k-points, 7 steps) on 16 vCPUs, summing to 7.6 min.", "r²SCAN single point with band energies (14 atoms, 400 k-points, bands at 128 k-points, spin-polarised): 22 s on 16 vCPUs (AMD EPYC).", "Together these used 5.5 vCPU-hours."]}}